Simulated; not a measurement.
{"step": "cyclo[C(C(C)(CH2))CCC(CH3)(O)CHCH]* → cyclo[C(C(C)(CH))CCC(CH3)(O)CHCH]* + H*", "face": "Ru(10-11)", "about": "Part of a network of reactions for the thermal atomic layer deposition of Ru on itself. The slab was cut from the crystal at rev-vdW-DF2's lattice (a = 2.711, c = 4.276 Å), and is 6.5 Å thick, with its lowest 50% of atoms held. In rev-vdW-DF2 its surface energy is 10% above that of the lowest face that was tried, (0001). In rev-vdW-DF2's tests of this slab with Cl, CO and an adatom, a finer k-mesh than the energies' moved an energy of adsorption by up to 0.02 eV (1.0%), a wider cell (where the site was the same) by 0.008 eV (0.4%), and more held layers by 0.09 eV (4.8%), where the percentages are of those energies' mean size.", "method": "Plane-wave PAW DFT in our DFT code. rev-vdW-DF2 made the structures and vibrations, from starts that learned potentials proposed, and r²SCAN+rVV10, optB88-vdW and RPBE are single points on those structures. optB88-vdW is close kin to rev-vdW-DF2, so their agreement shows little, and RPBE has no dispersion, so it binds large fragments too weakly. A star marks what is adsorbed. Each fragment is alone in its cell on a clean face, where a film that grows is crowded and rough. Energies are electronic, with no zero-point energy unless they say so. The slab is Ru96, with its lowest 48 atoms held, in a cell of 1.59 nm² by 25 Å, with a dipole correction. Its k-mesh is 2×2 shifted for structures and 2×2 shifted for energies, which are extrapolated from a Gaussian smearing of 0.2 eV. Each energy had a search for lower electronic states. rev-vdW-DF2's also tested for a magnet, and the other methods have spin only where it found one. Wavenumbers are with the slab held still, so by the reduced mass the stretch of a bond to one of its atoms is too low, by up to about half where that atom is much the lighter. Reactants and products are each at their lowest found, and apart, from runs that aren't among those timed here. Atoms count as bonded within 1.22 times the sum of their covalent radii plus 0.1 Å, and hollows of different stacking aren't told apart.", "search": "The learned potential PET-MAD began 18 scans and 40 guesses with the bonds half made, and refined the lowest, which it also tried at 24 other places. Another learned potential climbed from 32 copies of the lowest tops. DFT tried 2 of the lowest paths, and a lower one may exist. Moves between sites and conformers are taken to be faster than the step. One calculator jumped between all these structures, which is the likely cause of any warning on its trajectory's energy.", "known_errors": ["Against 15 barriers of small molecules on Ru, Rh, Ir and NiAl, derived from measurements (three are those of functionals that match molecular beams, one of them RPBE), the mean absolute error was 0.41 eV (46% of the mean size) in rev-vdW-DF2, 0.50 (55%) in r²SCAN+rVV10, 0.35 (39%) in optB88-vdW and 0.16 (18%) in RPBE. On average rev-vdW-DF2 put the 7 from the gas 0.56 eV (77%) too low, the 5 splittings on the surface 0.29 eV (31%) too low and the 3 recombinations 0.28 eV (22%) too high. In rev-vdW-DF2, 29 differences between them of over 0.2 eV (0.87 on average) were 58% off, and 86% had the right sign. So rev-vdW-DF2 missed our pass mark (0.2 eV and 25%, with differences under 50% off and 85% right in sign). RPBE met it. Trends between faces are barely tested. No measured case had a halogen, a precursor or a large ligand, or was on Mo or a silicide.", "A random 162 steps were searched again on PET-MAD alone, about three times as hard and from another seed. In rev-vdW-DF2 its top was over 0.1 eV lower (about 14% of a typical barrier) in 24, and that much higher in 11. Only 10 of the lower ones were converged saddles that lead to the products, and those were at most 0.5 eV lower.", "As a test of the program alone, VASP made r²SCAN+rVV10 single points on the same structures for 1099 steps of smaller fragments without spin. Its barriers differed from our DFT code's by a mean 0.004 eV (0.6% of their mean size), and by at most 0.03."], "outcome": "The top is a saddle that was converged on DFT's forces, with a negative curvature along its mode. DFT relaxations from its two sides gave the structures before and after it. Those could stop at 0.05 eV/Å, so either may be a shelf and no true minimum.", "top_above_the_reactants_eV": {"rev-vdW-DF2": 0.75, "r²SCAN+rVV10": 0.75, "optB88-vdW": 0.87, "RPBE": 0.85, "range": "0.12 eV, 15% of their mean size (0.12 eV without RPBE)"}, "reaction_energy_eV": {"rev-vdW-DF2": 0.09, "r²SCAN+rVV10": -0.01, "optB88-vdW": 0.18, "RPBE": 0.18, "range": "0.19 eV, 165% of their mean size (0.19 eV without RPBE)", "signs": "too near zero to tell"}, "rates": {"about": "By transition-state theory, at kT/h over the highest in free energy of the top and the two sides, with no tunnelling, diffusion or count of equivalent paths. Where two fragments meet, a constant is per site, and is to be multiplied by both coverages. The adsorbate's atoms vibrate harmonically on a rigid slab, with imaginary modes and those under 50 cm⁻¹ raised to that, which understates the entropy of what is loosely bound.", "°C": [200, 300, 400], "forward": {"rev-vdW-DF2_zero_point_change_to_the_top_eV": -0.17, "rev-vdW-DF2_prefactor_over_the_top_at_300_°C_per_s": "9.2e+12", "log10_rate_constant_per_s": {"rev-vdW-DF2": [6.7, 7.8, 8.7], "r²SCAN+rVV10": [6.7, 7.9, 8.7], "optB88-vdW": [5.4, 6.8, 7.8], "RPBE": [5.6, 6.9, 7.9], "range": [1.3, 1.1, 0.9], "range_without_RPBE": [1.3, 1.1, 0.9]}}, "backward": {"rev-vdW-DF2_zero_point_change_to_the_top_eV": -0.04, "rev-vdW-DF2_prefactor_over_the_top_at_300_°C_per_s": "8.7e+12", "log10_rate_constant_per_s": {"rev-vdW-DF2": [6.3, 7.5, 8.3], "r²SCAN+rVV10": [5.2, 6.6, 7.6], "optB88-vdW": [6.0, 7.2, 8.1], "RPBE": [6.2, 7.4, 8.3], "range": [1.1, 0.9, 0.7], "range_without_RPBE": [1.1, 0.9, 0.7]}}}, "in_rev-vdW-DF2": {"apart": {"cyclo[C(C(C)(CH2))CCC(CH3)(O)CHCH]*": "C to 4 Ru; C to 1 Ru (×5); C to 2 Ru (×2); O to 2 Ru", "cyclo[C(C(C)(CH))CCC(CH3)(O)CHCH]*": "C to 4 Ru; C to 2 Ru (×4); C to 1 Ru (×3); O to 2 Ru", "H*": "H to 3 Ru"}, "along_the_path": {"before": {"eV_against_the_top_on_the_structures_mesh": -0.77, "parting_C3–H4_Å": 1.1, "bonded": "C to 4 Ru; C to 1 Ru (×5); C to 2 Ru (×2); O to 2 Ru"}, "top": {"eV_against_the_top_on_the_structures_mesh": 0.0, "parting_C3–H4_Å": 1.6, "bonded": "C to 4 Ru; C to 1 Ru (×4); C to 2 Ru (×3); H to 1 Ru; O to 2 Ru"}, "after": {"eV_against_the_top_on_the_structures_mesh": -0.52, "parting_C3–H4_Å": 2.67, "bonded": "C to 4 Ru; C to 1 Ru (×4); C to 2 Ru (×3); H to 2 Ru; O to 2 Ru"}}, "at_the_top": {"bonds_to_the_slab_Å": {"C1–Ru(s)": [2.1, 2.11, 2.19, 2.23], "C2–Ru(s)": [2.11], "C3–Ru(s)": [2.07, 2.28], "H4–Ru(s)": [1.71], "C6–Ru(s)": [2.24], "C7–Ru(s)": [2.07, 2.24], "C8–Ru(s)": [2.06, 2.21], "O14–Ru(s)": [2.04, 2.17], "C15–Ru(s)": [2.14], "C17–Ru(s)": [2.36]}, "own_bonds_Å": {"C1–C2": 1.47, "C2–C3": 1.49, "C2–C6": 1.49, "C6–C7": 1.47, "C7–C8": 1.43, "C8–C9": 1.54, "C9–C10": 1.52, "C9–O14": 1.47, "C9–C15": 1.54, "C6–C17": 1.49, "C15–C17": 1.45}, "bader_charge_e": -2.08, "bader_charges_e": {"C1": -0.55, "C2": -0.07, "C3": -0.27, "C6": -0.08, "C7": -0.27, "C8": -0.29, "C9": 0.45, "C10": 0.03, "O14": -0.93, "C15": -0.13, "C17": -0.14}, "work_function_eV": {"clean": 5.2, "with_it": 4.67}, "d_band_centre_of_the_bonded_atoms_when_clean_eV": -1.37, "largest_move_of_a_slab_atom_Å": 0.16, "wavenumbers_cm-1": "936i 147 157 190 235 239 259 290 300 343 370 391 430 449 475 493 513 540 554 563 573 608 630 643 680 717 765 773 786 847 885 929 960 1022 1042 1071 1082 1097 1151 1161 1200 1240 1296 1314 1344 1421 1431 1656 2943 2978 2997 2997 3017 3024", "structure_Å": "C1 0.00 0.00 0.90; C2 1.26 -0.18 1.63; C3 1.56 -1.64 1.62; H4 3.16 -1.65 1.59; H5 1.31 -2.24 2.51; C6 2.14 1.01 1.72; C7 3.59 1.04 1.44; C8 4.38 2.23 1.48; C9 3.87 3.49 2.19; C10 4.36 3.57 3.63; H11 5.46 3.58 3.65; H12 3.99 4.49 4.11; H13 4.00 2.70 4.20; O14 4.38 4.70 1.52; C15 2.34 3.54 2.10; H16 1.91 4.32 2.73; C17 1.52 2.35 1.94; H18 0.56 2.34 2.47; Ru(s) 1.83 0.22 -0.35; Ru(s) 0.16 -1.91 -0.16; Ru(s) -1.93 -0.22 0.07; Ru(s) -0.22 1.90 0.04; Ru(s) 2.75 -2.34 0.08; Ru(s) 3.61 2.26 -0.44; Ru(s) 4.46 -0.23 0.06; Ru(s) 6.12 1.92 0.14; Ru(s) 5.33 4.38 -0.26; Ru(s) 3.32 6.00 0.14; Ru(s) 1.55 3.88 0.14"}}, "notes": ["Whatever has over nine atoms other than H is in a wider cell than the rest. Each energy is taken against its own cell's clean slab."], "run_times": ["a search for a fragment's poses with the learned potential PET-MAD (114 atoms): 832 s on 16 vCPUs (Intel Xeon).", "a search for a step's saddles with the learned potential PET-MAD (114 atoms): 626 s on 16 vCPUs (Intel Xeon).", "rev-vdW-DF2 search for a saddle and its ends in our DFT code, with the learned potential PET-MAD choosing the steps (114 atoms): 1,851 s on 16 vCPUs (AMD EPYC).", "rev-vdW-DF2 relaxation of a slab in our DFT code (96 atoms): 107 s on 16 vCPUs (Intel Xeon).", "rev-vdW-DF2 single point on a slab in our DFT code, with a search for lower electronic states, 3 runs (96 to 114 atoms): 45 to 563 s each on 16 vCPUs (AMD EPYC, Intel Xeon).", "r²SCAN+rVV10 single point on a slab in our DFT code, with a search for lower electronic states, 2 runs (96 to 114 atoms): 422 to 2,340 s each on 16 vCPUs (Intel Xeon).", "optB88-vdW single point on a slab in our DFT code, with a search for lower electronic states, 2 runs (96 to 114 atoms): 58 to 129 s each on 16 vCPUs (AMD EPYC, Intel Xeon).", "RPBE single point on a slab in our DFT code, with a search for lower electronic states, 2 runs (96 to 114 atoms): 39 to 57 s each on 16 vCPUs (AMD EPYC).", "searches for saddles and their ends with a learned potential, and not DFT (114 atoms): 19 s on one shared H100.", "rev-vdW-DF2 force constants of an adsorbate by finite differences in our DFT code, 3 runs (114 atoms): 1,888 to 2,367 s each on 16 vCPUs (AMD EPYC, Intel Xeon)."]}